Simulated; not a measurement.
{"formula": "Fe3Ge2O8", "space_group": "P2_1/c", "property": "effective masses", "method": {"name": "r²SCAN+U without spin–orbit coupling or phonons, as the bare bands' conductivity masses, averaged over each edge's carriers at 300 K", "program": "The DFT code and BoltzTraP2 26.3.1"}, "notes": ["A carrier's mass is the harmonic mean over directions.", "The distance to the next band is the least at one k-point, among the states within 0.1 eV of the edge.", "A density-of-states mass is that of one band with both spins which would hold as many carriers.", "The moments are held in their order, which a real crystal may have lost at 300 K. Another order, even of nearly the same energy, can halve or double a heavy mass.", "Values are capped at 50 mₑ. A heavier mass is only rough, and the interpolation's noise can make it far too light.", "These masses can depend strongly on the U, and with the same U two codes differed by a quarter in one of our tests. Real carriers in such a crystal may hop as small polarons, which are left out.", "Coordinates of k are in the reciprocal axes of the conventional cell.", "The remaining notes are on the crystal's structure and ground state.", "In our tests on oxides, the gap in r²SCAN with a U missed measured ones by 0.5 eV on average, and was about as often too wide as too narrow.", "r²SCAN+U can choose the wrong magnetic order, or give one to a crystal that really has none."], "caution": "Some of these results are doubtful; see the notes after them.", "structure": {"cell": {"a": 8.548, "b": 8.336, "c": 9.215, "beta": 117.65}, "sites": [["Fe", "4e", 0.07, 0.143, 0.1052], ["Fe", "4e", 0.1959, 0.6161, 0.8721], ["Fe", "4e", 0.3447, 0.6151, 0.6405], ["Ge", "4e", 0.2176, 0.5204, 0.2323], ["Ge", "4e", 0.3698, 0.2496, 0.4865], ["O", "4e", 0.0492, 0.1214, 0.6331], ["O", "4e", 0.0871, 0.5985, 0.6275], ["O", "4e", 0.1701, 0.6385, 0.3671], ["O", "4e", 0.2027, 0.1195, 0.3589], ["O", "4e", 0.2915, 0.6291, 0.1153], ["O", "4e", 0.297, 0.1315, 0.0993], ["O", "4e", 0.405, 0.1066, 0.8585], ["O", "4e", 0.4345, 0.6532, 0.8869]], "relaxed_in": "r²SCAN+U (U = 2.5 eV on Fe)", "starting_structure": "a measured one from the Crystallography Open Database"}, "values": {"electron_mass_mₑ": 21, "electron_masses_by_direction_mₑ": {"at 2° from c": 15, "along b": 18, "at 2° from the normal to the bc plane": 49}, "electron_density_of_states_mass_mₑ": 7.7, "effective_density_of_conduction_states_at_300_K_per_cm3": 5.3e+20, "conduction_bottom_at": "zone-boundary point k = (0.5, 0, 0)", "distance_to_the_next_conduction_band_of_its_spin_eV": 0.0, "distance_to_the_conduction_bottom_of_the_other_spin_eV": 0.09, "hole_mass_mₑ": 44, "hole_masses_by_direction_mₑ": {"at 14° from c": 32, "across that direction": "over 50"}, "hole_density_of_states_mass_mₑ": 15, "effective_density_of_valence_states_at_300_K_per_cm3": 1.4e+21, "valence_top_at": "zone-boundary point k = (0, 0.5, 0)", "distance_to_the_next_valence_band_of_its_spin_eV": 0.0, "distance_to_the_valence_top_of_the_other_spin_eV": 1.06}, "ground_state": {"method": "r²SCAN+U", "program": "dft", "energy_above_hull_meV_per_atom": 14, "magnetic_order": "ferrimagnetic"}, "notes_on_the_results": {"notes": ["Holes, whose edge lies at the zone-boundary point k = (0, 0.5, 0): 31.9 mₑ at 14° from c and 55 across that direction, with a harmonic mean of 44.2. Their density-of-states mass, that of one band with both spins which would hold as many carriers as all their valleys do, is 14.6 mₑ. Two bands of one spin meet at the edge. The other spin's edge lies about 1.06 eV lower."], "on_the_method": {"known_error": "We have no test on magnets or on bands as narrow as its electrons' and holes', whose masses depend strongly on the functional and the U, and whose real carriers often hop as small polarons."}}, "run_times": {"this_property": ["r²SCAN+U single point with band energies, 8 runs (52 atoms, 72 k-points, spin-polarised): from 63 s (bands at 12 k-points) to 4.8 min (bands at 147 k-points) on 16 vCPUs (AMD EPYC), summing to 24 min.", "BoltzTraP2, band interpolation and Boltzmann transport (52 atoms, 26 bands, 152 irreducible k-points): 7 s on 4 vCPUs (AMD EPYC).", "Together these used 6.3 vCPU-hours."]}}